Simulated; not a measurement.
{"formula": "SrWO4", "space_group": "I4_1/a", "property": "relaxed structure and ground state", "method": {"name": "B3LYP", "program": "dft", "in_general": "The crystal is relaxed with density functional theory in a plane-wave PAW code, using B3LYP, a hybrid functional that was fitted to molecules, with a fifth of exact exchange, with spin. DFT starts from a learned potential's guess (PET-MAD or PET-OMat) where that lies near the starting structure, and from the starting structure too where the guess goes far. A few collinear magnetic orders are tried wherever a moment survives, and the relaxation keeps the starting symmetry unless such an order lowers it. All this is at 0 K, for perfectly ordered crystals, without zero-point energy, spin–orbit coupling, a Hubbard U or long-range dispersion forces. Here r²SCAN relaxes each crystal first and searches its magnetic orders. B3LYP then relaxes it again on a coarser k-mesh, and its energy is corrected to the usual mesh by the change that r²SCAN shows between the two. In HSE06, where we tested it, that leaves an error of about 2 meV per atom in an insulator, and up to 20 in a metal. Where both functionals give a crystal no moments and a gap of over 0.15 eV, and r²SCAN shows that the coarser mesh displaces its structure, that is corrected in the same way."}, "values": {"volume_Å3_per_atom": 15.28, "density_g_per_cm3": 6.08, "formation_energy_eV_per_atom": -2.915, "band_gap_eV": 6.36, "least_direct_gap_eV": 6.36, "magnetic_order": "none"}, "structure": {"origin_choice": 2, "cell": {"a": 5.498, "c": 12.133}, "sites": [["Sr", "4a", 0, 0.25, 0.125], ["W", "4b", 0, 0.25, 0.625], ["O", "16f", 0.1359, 0.0149, 0.7062]], "relaxed_in": "B3LYP", "starting_structure": "a calculated one from the Materials Project", "before_relaxation": {"space_group": "I4_1/a", "origin_choice": 2, "cell": {"a": 5.44, "c": 11.94}, "sites": [["Sr", "4a", 0, 0.25, 0.125], ["W", "4b", 0, 0.25, 0.625], ["O", "16f", 0.1422, 0.0144, 0.708]]}}, "notes_on_the_results": {"notes": ["Relaxed SrWO₄: space group I4_1/a, 12 atoms in the primitive cell, 15.28 Å³ per atom, 6.08 g/cm³", "Neighbours: Sr has 8 O (4 at 2.62 and 4 at 2.66 Å) [SrO₈ triangular dodecahedron]. W has 4 O at 1.79 Å [WO₄ tetrahedron]. O has 1 W at 1.79 Å and 2 Sr at 2.62 and 2.66 Å. The shortest Sr–W distance is 3.89 Å.", "Formation energy: −2.915 eV per atom, from fcc Sr (space group Fm-3m), bcc W (space group Im-3m) and O₂ molecules.", "Magnetism: no moments.", "r²SCAN had relaxed the crystal to 14.66 Å³ per atom.", "Band gap (B3LYP): 6.36 eV, direct, at Γ. On this structure r²SCAN's gap is 4.97 eV, and direct."]}, "run_times": {"this_calculation": ["r²SCAN single point, 4 runs (12 atoms): from 5 s to 18 s (both of those: 200 k-points) on 4 vCPUs, summing to 37 s.", "r²SCAN relaxation (12 atoms, 75 k-points, 5 steps): 6 s on 4 vCPUs (AMD EPYC).", "B3LYP relaxation (12 atoms, 16 k-points, 5 steps): 23 s on 16 vCPUs (Intel Xeon).", "r²SCAN single point with band energies, 2 runs (12 atoms, 75 k-points): 4 s (bands at 3 k-points) and 21 s (bands at 49 k-points) on 4 vCPUs.", "B3LYP single point with band energies (12 atoms, 32 k-points, bands at 1 k-point): 42 s on 16 vCPUs (Intel Xeon).", "Together these used 22 vCPU-minutes."]}}